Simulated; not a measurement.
{"formula": "VPt2Au", "space_group": "P4/mmm", "property": "altermagnetism and spin splitting", "method": {"name": "r²SCAN", "program": "dft", "known_error": "Its classing of a given order agreed with a second analysis for all 137 antiferromagnets in our tests, so it is as sure as the calculated order and structure."}, "notes": ["The values leave out spin–orbit coupling.", "The remaining notes are on the crystal's structure and ground state.", "A non-collinear magnetic order, of which none was calculated, may be lower.", "r²SCAN can give a metal moments that are too large, or that the real one lacks, and can choose the wrong order."], "caution": "The crystal's structure or ground state is in some doubt; see the notes after the results.", "values": {"is_altermagnet": false, "largest_spin_moment_within_a_sphere_μB": 1.19}, "structure": {"cell": {"a": 2.777, "c": 7.975}, "sites": [["V", "1a", 0, 0, 0], ["Pt", "2h", 0.5, 0.5, 0.2239], ["Au", "1b", 0, 0, 0.5]], "relaxed_in": "r²SCAN", "starting_structure": "a calculated one from the Alexandria database"}, "ground_state": {"method": "r²SCAN", "program": "dft", "energy_above_hull_meV_per_atom": 49, "magnetic_order": "antiferromagnetic"}, "notes_on_the_results": {"notes": ["In the calculated order, spins are opposed in 3/4 of the V–V pairs at 2.78 Å and in half at 3.93 Å. The real crystal's pattern can be another.", "It isn't an altermagnet, since a translation takes one spin's atoms to the other's, which makes the two spins' bands the same at every k-point. None of the orders that were searched is one.", "The remaining notes are on the crystal's structure and ground state.", "In its magnetic order, a distortion strains the crystal by up to 0.5% and shifts atoms by up to 0.03 Å, which is averaged out in the structure that is given."]}}